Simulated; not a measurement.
{"formula": "Be2B", "space_group": "Fm-3m", "property": "the elastic constants, and the bulk, shear and Young's moduli", "method": {"name": "small strains, starting from the crystal as relaxed in MS2", "program": "VASP 6.6.1", "run_in": "MS2", "as_run": ["VASP strained the relaxed crystal, in MS2."], "in_general": "The cell is strained slightly along each independent direction, its atoms are relaxed, and the elastic constants are read from the stresses, in the ground state's own method and magnetic order. The moduli are Hill's means for a dense polycrystal at 0 K. They say how a perfect crystal gives at first, and nothing of when it yields or breaks. Our DFT code, VASP or ABINIT gives the forces and stresses, and our own scripts fit the constants to them. Outside our DFT code they also relax the atoms, and they correct VASP's stress for its cutoff."}, "notes": ["VASP strained the relaxed crystal, in MS2."], "structure": {"cell": {"a": 4.556}, "sites": [["Be", "8c", 0.25, 0.25, 0.25], ["B", "4a", 0, 0, 0]], "relaxed_in": "MS2", "starting_structure": "a measured one from the Crystallography Open Database"}, "values": {"bulk_modulus_in_GPa": 152, "shear_modulus_in_GPa": 103, "Young's_modulus_in_GPa": 251}, "notes_on_the_results": {"notes": ["Elastic constants in GPa (atoms relaxed under strains of about 2%): C₁₁ = 245, C₁₂ = 106, C₄₄ = 133.", "A polycrystal, by Hill's mean: bulk modulus 152 GPa, shear modulus 103 GPa, Young's modulus 251 GPa, Poisson's ratio 0.22."]}, "run_times": {"this_calculation": ["The learned potential PET-OMat, finite-difference Hessian to precondition DFT's relaxation, 2 runs (3 atoms): 6 to 7 s each on 4 vCPUs (AMD EPYC).", "VASP, MS2 relaxation in a fixed cell for the elastic constants, 2 runs (3 atoms, 23×23×23 k-mesh, 3 steps): 2.3 min each on 16 vCPUs (Intel Xeon).", "Together these used 75 vCPU-minutes."]}}